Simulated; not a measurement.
{"formula": "BaWO4", "space_group": "I4_1/a", "property": "Seebeck coefficient against doping and temperature", "of": {"carriers": "electrons"}, "method": {"name": "Boltzmann equation at a constant relaxation time, on HSE06's bands with spin–orbit coupling, as our own script fitted them to its levels and r²SCAN's", "program": "The DFT code and BoltzTraP2 26.3.1"}, "notes": ["BoltzTraP2 interpolated the bands from 88 k-points that symmetry leaves distinct, and misses further points near the edges by about 1 meV.", "Each mass is that of one parabolic band with as many electrons and the same conductivity or Seebeck coefficient.", "The values without an axis are for grains of all orientations side by side.", "While one sign of carrier conducts, the coefficient depends on how the relaxation time changes with energy, and not on its length. The second set of values has scattering in proportion to the density of states, which in doped crystals missed measurements by more, nearly always falling short, and sometimes had the wrong sign.", "Doping only moves the Fermi level in the static crystal's bands, which is crude at 10²¹ per cm³. Phonon drag and polarons are left out, and whether the crystal can be so doped or so heated isn't calculated.", "The remaining notes are on the crystal's structure and ground state.", "In a wide-gap oxide of Ti, V, Nb, Ta, Mo or W, the gap in r²SCAN is typically 0 to 15% below the measured edge of absorption, by our tests."], "caution": "Some of these results are doubtful; see the notes after them.", "structure": {"origin_choice": 2, "cell": {"a": 5.643, "c": 12.684}, "sites": [["Ba", "4a", 0, 0.25, 0.125], ["W", "4b", 0, 0.25, 0.625], ["O", "16f", 0.125, 0.0196, 0.7036]], "relaxed_in": "r²SCAN", "starting_structure": "a calculated one from the Materials Project"}, "values": {"net_doping_per_cm3": [1e+18, 1e+19, 1e+20, 1e+21], "seebeck_coefficient_microvolt_per_K": {"300 K": [-678, -481, -289, -133], "600 K": [-781, -583, -386, -196], "900 K": [-820, -622, -424, -227]}, "seebeck_coefficient_with_scattering_by_density_of_states_microvolt_per_K": {"300 K": [-583, -386, -196, -45], "600 K": [-701, -503, -306, -126], "900 K": [-763, -564, -367, -176]}, "seebeck_coefficient_by_axis_microvolt_per_K": {"a": {"300 K": [-682, -485, -293, -134], "600 K": [-782, -584, -386, -195], "900 K": [-819, -620, -422, -225]}, "c": {"300 K": [-648, -451, -261, -121], "600 K": [-774, -575, -379, -196], "900 K": [-835, -637, -439, -248]}}, "conductivity_over_relaxation_time_1e18_per_ohm_m_s": {"300 K": [0.013, 0.12, 1.2, 9.8], "600 K": [0.008, 0.079, 0.78, 7.0], "900 K": [0.0057, 0.057, 0.56, 5.2]}, "conductivity_over_relaxation_time_by_axis_1e18_per_ohm_m_s": {"a": {"300 K": [0.017, 0.17, 1.6, 13], "600 K": [0.011, 0.11, 1.1, 9.5], "900 K": [0.0077, 0.077, 0.76, 7.0]}, "c": {"300 K": [0.0042, 0.042, 0.39, 2.7], "600 K": [0.0023, 0.023, 0.22, 1.9], "900 K": [0.0016, 0.016, 0.16, 1.5]}}, "fermi_level_above_the_conduction_band_bottom_eV": {"300 K": [-0.13, -0.08, -0.01, 0.07], "600 K": [-0.35, -0.23, -0.11, 0.02], "900 K": [-0.58, -0.41, -0.23, -0.04]}, "conductivity_mass_in_electron_masses": {"300 K": [2.3, 2.3, 2.3, 2.9], "600 K": [3.5, 3.5, 3.6, 4.0], "900 K": [5.0, 5.0, 5.0, 5.4]}, "seebeck_mass_in_electron_masses": {"300 K": [4.2, 4.2, 4.3, 5.2], "600 K": [4.6, 4.6, 4.7, 4.6], "900 K": [4.2, 4.2, 4.2, 4.0]}, "highest_power_factor_over_relaxation_time_1e10_W_per_m_K2_s": {"300 K": 17, "600 K": 27, "900 K": 27}, "doping_at_that_power_factor_per_cm3": {"300 K": 9e+20, "600 K": 1e+21, "900 K": 1e+21}, "seebeck_coefficient_at_that_power_factor_microvolt_per_K": {"300 K": -137, "600 K": -196, "900 K": -227}, "gap_of_these_bands_eV": 6.29}, "ground_state": {"method": "r²SCAN", "program": "dft", "energy_above_hull_meV_per_atom": 0, "magnetic_order": "none"}, "notes_on_the_results": {"notes": ["The bands are r²SCAN's, corrected by a fit to HSE06's own levels at 36 k-points. Near the edges the fit misses a point that is left out of it by about 2 meV, on average.", "The bands have a gap of 6.29 eV, against a gap of 5.20 eV in r²SCAN with spin–orbit coupling.", "Within 0.3 eV of their bottom, the conduction bands have minima at the zone-boundary point k = (0, 0, 1) (one valley, shared by 2 bands) and at a point near k = (0.39, 0.57, 0.1) (4 valleys, 0.09 eV higher). Here k is in the reciprocal axes of the conventional cell. Valleys with a barrier of under 15 meV between them count as one.", "The highest power factor is sought among the dopings of 10¹⁷ to 10²¹ per cm³ that give the coefficient the carriers' own sign, and leave the Fermi level within 0.5 eV of the gap. At 600 and 900 K it is still rising at one of those limits."], "on_the_method": {"known_error": "In our only tests with gaps over 1 eV in r²SCAN, on three oxides and TiCoSb, whose gaps reach 2.2 eV, it fell short of all 14 measured coefficients, typically by a third."}}, "run_times": {"this_property": ["r²SCAN+SOC single point with band energies, 4 runs (12 atoms, 4×4×4 k-mesh): from 7 s (bands at 10 k-points) to 22 s (bands at 34 k-points) on 16 vCPUs (AMD EPYC), summing to 60 s.", "Gaussian-process model of a hybrid's correction to the bands, 3 runs: 1 to 2 s each on 4 vCPUs (AMD EPYC), summing to 4 s.", "HSE06+SOC single point with band energies, 2 runs (12 atoms, 3×3×3 k-mesh, light settings): 74 s (bands at 12 k-points) and 1.9 min (bands at 18 k-points) on 16 vCPUs (AMD EPYC).", "BoltzTraP2, band interpolation and Boltzmann transport (12 atoms, 15 bands, 88 irreducible k-points): 5 s on 4 vCPUs (AMD EPYC).", "BoltzTraP2, band interpolation and search for valleys (12 atoms, 15 bands, 88 irreducible k-points): 3 s on 4 vCPUs (AMD EPYC).", "Together these used 67 vCPU-minutes."]}}